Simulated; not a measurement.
{"formula": "K2BaPuO6", "space_group": "P2_1/c", "property": "orbital make-up of the electronic states", "method": {"name": "r²SCAN, with Löwdin's projections of the states", "program": "our DFT code", "known_error": "In our tests on 61 crystals, our DFT code and VASP agreed within 0.05 eV on a centre and 1 point on a share nine times in ten, but another choice of orbitals often changes a share by 10 to 60% of itself, and typically moves a centre by 0.1 eV, or by 0.3 for an early metal's d and 0.7 for a metal's p."}, "notes": ["Our DFT code projects the states on free atoms' orbitals, made orthogonal by Löwdin's method, and our own script averages over energy, so counts and shares are approximate.", "A shell's centre is the mean energy of the middle 80% of its filled states, over all its element's atoms, and its marks are the means around their 10% and 90% points. Its count includes its share of the bonds, so a formally empty shell has one too.", "What a shell has below the lowest energy that is counted, as in the 2s bands of N, O and F, is left out, so its count can be short.", "Energies are from the valence-band top, and states are counted down to −12 eV, or −17 for K 3p and Ba 5p. A shell may have gaps between its marks, so its centre is a mean and needn't be a level. Weight in a distant band can pull a mark far out, and the centre too.", "In reality the 5f states of Pu are much changed by spin–orbit coupling and by correlation, which are left out, so their figures are only a rough guide.", "The shares of the highest filled and the lowest empty state are means over any states that are degenerate with them. Those within 0.3 eV can differ, since a flatter band nearby can outweigh that state.", "The rest of the states lies in shells that aren't named, such as most elements' outer s, or in no orbital, as between the atoms. Most metals' empty p shells aren't projected on, so their neighbours' counts and shares take in part of that weight.", "The empty d shell of Ba is projected on for the shares, and not for the counts.", "The d shells of Ba and Pu are wide enough to take in part of the neighbours' states, so their weight in the filled states can be too high.", "These states are calculated without spin–orbit coupling, which would split Ba 5p.", "The remaining notes are on the crystal's structure and ground state.", "The ground state's two gaps alone don't show whether spin–orbit coupling has inverted the bands.", "With spin–orbit coupling a gap in r²SCAN is usually too narrow, unless the bands are inverted, so it needn't be nearer the real one than the gap without.", "r²SCAN can choose the wrong magnetic order, or give one to a crystal that really has none."], "caution": "The crystal's structure or ground state is in some doubt; see the notes after the results.", "values": {"filled_shells": {"K 3p": {"electrons_per_atom": 6.0, "centre_eV": -11.82, "lower_mark_eV": -11.9, "upper_mark_eV": -11.7}, "Ba 5p": {"electrons_per_atom": 5.9, "centre_eV": -10.38, "lower_mark_eV": -10.9, "upper_mark_eV": -9.4}, "Pu 6d": {"electrons_per_atom": 1.7, "centre_eV": -3.04, "lower_mark_eV": -3.7, "upper_mark_eV": -2.8}, "Pu 5f": {"electrons_per_atom": 4.7, "centre_eV": -2.11, "lower_mark_eV": -2.7, "upper_mark_eV": -0.5}, "O 2p": {"electrons_per_atom": 4.7, "centre_eV": -1.77, "lower_mark_eV": -3.2, "upper_mark_eV": -0.3}}, "shares_within_0.3_eV_of_the_valence_band_top_percent": {"O 2p": 79, "Pu 5f": 11, "Ba 5d": 1, "the rest": 8}, "shares_within_0.3_eV_of_the_conduction_band_bottom_percent": {"Pu 5f": 91, "O 2p": 6, "the rest": 2}, "shares_of_the_highest_filled_state_percent": {"O 2p": 80, "Pu 5f": 10, "the rest": 10}, "shares_of_the_lowest_empty_state_percent": {"Pu 5f": 91, "O 2p": 6, "Ba 5d": 1, "the rest": 2}}, "structure": {"cell": {"a": 6.288, "b": 6.365, "c": 10.839, "beta": 125.2}, "sites": [["K", "4e", 0.2541, 0.033, 0.7465], ["Ba", "2a", 0, 0, 0], ["Pu", "2d", 0.5, 0, 0.5], ["O", "4e", 0.2046, 0.0373, 0.2891], ["O", "4e", 0.2819, 0.6758, 0.0336], ["O", "4e", 0.3793, 0.2462, 0.5529]], "relaxed_in": "r²SCAN", "starting_structure": "a calculated one from the Alexandria database"}, "ground_state": {"method": "r²SCAN", "program": "our DFT code", "energy_above_hull_meV_per_atom": 99, "magnetic_order": "ferrimagnetic"}, "notes_on_the_results": {"notes": ["The highest energy at which K 3p holds most of the states is −11.68 eV, and the next band begins 1.10 eV above that. The highest energy at which Ba 5p holds most of the states is −10.13 eV, and the next band begins 6.60 eV above that.", "The remaining notes are on the crystal's structure and ground state.", "Where a spin is spread over several atoms, as here, the gap in r²SCAN was typically about half of HSE06's in our tests."]}, "run_times": {"this_property": ["Our DFT code, r²SCAN single point with density of states, 2 runs (20 atoms, 100 k-points, 567-point k-mesh for the density of states, spin-polarised): 3.0 to 3.6 min each on 16 vCPUs (Intel Xeon).", "Of these, the runs added for the analysis of the shells (methods run: r²SCAN) used 47 vCPU-minutes.", "Of these, the runs added for the analysis of the band edges (methods run: r²SCAN) used 58 vCPU-minutes.", "A calculation may also rest on runs that weren't added for it."]}}